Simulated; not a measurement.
{"formula": "SrCa19", "space_group": "P4/mmm", "property": "surface energy and work function", "of": {"face": "(0 0 1)", "terminations": ["2 Ca, with 2 Ca at 2.77 Å, 2 Ca at 5.54 Å, 2 Ca at 8.31 Å, 2 Ca at 11.08 Å, 2 Ca at 13.85 Å, 2 Ca at 16.62 Å, 2 Ca at 19.39 Å and SrCa at 22.32 Å beneath it as cut", "2 Ca, with SrCa at 2.92 Å beneath it as cut"]}, "method": {"name": "r²SCAN on a slab", "program": "dft", "known_error": "In our r²SCAN tests, work functions were 0.2 eV too low on average and up to 0.7 (37 faces of 16 crystals), and five elements' mean surface energies within 21% of measurement; compounds' are untested."}, "notes": ["The surface stress is rough: in our test on one face of a metal, it went from 0.8 to 1.9 N/m with the mesh and the thickness.", "The cut breaks 25.6 Ca–Ca (3.93 to 3.94 Å) bonds per nm², for the two new faces together.", "The slab's two sides differ, so its energy and stress are their means, and any pair of numbers is in the order of the terminations.", "The slab is bare and stoichiometric. A learned potential (PET-OMat) chose its cut and starting positions, from which r²SCAN relaxed it, with its middle held. A reconstruction may have been missed, and no other thickness was tried."], "structure": {"cell": {"a": 5.591, "c": 28.009}, "sites": [["Sr", "1a", 0, 0, 0], ["Ca", "1c", 0.5, 0.5, 0], ["Ca", "2e", 0, 0.5, 0.5], ["Ca", "2g", 0, 0, 0.2031], ["Ca", "2g", 0, 0, 0.4011], ["Ca", "2h", 0.5, 0.5, 0.2035], ["Ca", "2h", 0.5, 0.5, 0.401], ["Ca", "4i", 0, 0.5, 0.1043], ["Ca", "4i", 0, 0.5, 0.3022]], "relaxed_in": "r²SCAN", "starting_structure": "a guess, made by putting other elements into another crystal's structure, and relaxing or resizing it with learned potentials", "slab": {"atoms": 20, "thickness_A": 28.0, "surface_cell": {"a": 5.59, "b": 5.59, "gamma": 90.0}}}, "values": {"mean_surface_energy_J_per_m2": 0.49, "work_function_eV": [2.79, 2.76], "mean_tensile_surface_stress_averaged_over_directions_N_per_m": 0.3, "outer_atoms_move_out_from_slab_middle_A": [{"Ca": -0.09}, {"Ca": -0.1}]}, "ground_state": {"method": "r²SCAN", "program": "dft", "energy_above_hull_meV_per_atom": 3, "magnetic_order": "none"}, "notes_on_the_results": {"notes": ["Another cut of this face gives 0.46 J/m², as the mean of its two sides."]}, "run_times": {"this_property": ["The learned potential PET-OMat, first guess at the structure, which DFT may not use (20 atoms): 9 s on 4 vCPUs (AMD EPYC).", "The learned potential PET-OMat, screening and relaxations of candidate slabs, 4 runs: from 26 s (at most 112 atoms, 1 face) to 95 s (at most 112 atoms, 14 faces) on 16 vCPUs (Intel Xeon), summing to 3.5 min.", "r²SCAN relaxation in a fixed cell, 4 runs (cell with vacuum, 4 steps): from 19 s (20 atoms, 49 k-points) to 3.0 min (80 atoms, 10 k-points) on 16 vCPUs, summing to 6.6 min.", "r²SCAN single point, 7 runs: from 30 s (20 atoms, 300 k-points) to 6.2 min (80 atoms, 14 k-points, cell with vacuum) on 16 vCPUs (Intel Xeon), summing to 13 min.", "Together these used 6.2 vCPU-hours.", "These runs were for 4 cuts of its faces together."]}}